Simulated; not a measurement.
{"formula": "InSiTe3", "space_group": "C2/m", "property": "point defect", "of": {"defect": "Se on Te's site", "site": ["Te", "8j", 0.2449, 0.1696, 0.7413]}, "method": {"name": "r²SCAN+rVV10 supercell at one k-point, searched from several starting structures in PBEsol, corrected for its size, and set against HSE06's band edges", "program": "VASP 6.6.1, with our DFT code for the band edges and the permittivity, and pydefect 0.10.1 for the correction"}, "notes": ["Charges from +2 to −2 were calculated, in a supercell of 50 atoms whose images lie 11.9 Å apart. There, at one mean-value k-point, away from Γ, VASP relaxed 16 defect structures with PBEsol, and then, with r²SCAN+rVV10, the best at each charge that the defect held. A relaxation stops, often at its first step in the second functional, once it is predicted to gain under 4 meV more in the first or 8 meV in the second, and that gain is counted. One that runs out of steps may have up to 50 meV left. The size correction (after Kumagai and Oba) uses a static permittivity of 8 to 20 by axis. Of two sites it is on the one that is lowest at a charge of 0, by 0.00 eV in PBEsol. Its other charges were started only there, and on another site its levels may differ.", "An electron that might trap itself beside it wasn't sought. Only the nearest neighbours are listed, so longer bonds may be left out.", "The remaining notes are on the crystal's structure and ground state.", "Without spin–orbit coupling, a narrow gap in r²SCAN+rVV10 of a compound of Sb, Te, Hg or Tl can be too wide as well as too narrow.", "With spin–orbit coupling a gap in r²SCAN+rVV10 is usually too narrow, so it needn't be nearer the real one than the gap without."], "values": {"host_band_gap_eV": 1.1, "stable_charges": [0], "transition_levels": [], "formation_energy_with_fermi_level_at_valence_band_top_eV": {"0": 0.09}, "formation_energy_with_fermi_level_in_mid_gap_eV": 0.09, "growth_for_these_energies": {"favours_the_defect": "most", "chemical_potentials_from_elements_at_0_K_eV": {"Se": -0.57, "Te": -0.04}, "in_equilibrium_with": ["solid InSiSe₃ (structure by analogy)"]}}, "structure": {"cell": {"a": 7.067, "b": 12.245, "c": 7.675, "beta": 107.58}, "sites": [["In", "4g", 0, 0.1669, 0], ["Si", "4i", 0.4477, 0, 0.8418], ["Te", "4i", 0.2461, 0, 0.2591], ["Te", "8j", 0.2449, 0.1696, 0.7413]], "relaxed_in": "r²SCAN+rVV10", "starting_structure": "a calculated one from the Alexandria database"}, "ground_state": {"method": "r²SCAN+rVV10", "program": "our DFT code", "energy_above_hull_meV_per_atom": 0, "magnetic_order": "none"}, "notes_on_the_results": {"notes": ["Aligned by the mean electrostatic potential, HSE06's valence-band top lies 0.20 eV below r²SCAN+rVV10's, and its conduction-band bottom 0.13 eV above r²SCAN+rVV10's, whose gap is 0.76 eV with the supercell's settings. These values leave out spin–orbit coupling, which narrows the ground state's gap by 0.14 eV. Unless it is said below, a deep level stays put while those edges move, so its depth changes by that edge's shift.", "The defect is neutral at every Fermi level, with no level in the gap.", "At a charge of 0, it has 1 Si at 2.30 Å and 2 In at 2.86 Å, where Te had 1 Si at 2.51 Å and 2 In at 3.00 Å."], "on_the_method": {"known_error": "This sort of defect wasn't checked systematically, but donors' levels deeper than 0.1 eV were 0.4 eV from measured ones on average, and anion vacancies' 0.6 eV; formation energies were 0.5 eV off for Schottky and Frenkel pairs, nearly all in halides, and a like calculation of neutral oxygen vacancies was 0.8 eV off."}}, "run_times": {"this_property": ["Our DFT code, r²SCAN single point, 2 runs (10 atoms): 6 s (30 k-points) and 16 s (135 k-points) on 4 vCPUs (AMD EPYC).", "Our DFT code, r²SCAN single point with band energies (10 atoms, 80 k-points, bands at 131 k-points): 10 s on 16 vCPUs (AMD EPYC).", "Our DFT code, r²SCAN single point with band energies, 2 runs (10 atoms, 80 k-points): 12 s (bands at 35 k-points) and 12 s (bands at 30 k-points) on 4 vCPUs (AMD EPYC).", "Our DFT code, HSE06 single point with band energies (10 atoms, 48 k-points, bands at 5 k-points): 2.3 min on 16 vCPUs (AMD EPYC).", "Our DFT code, r²SCAN single point with band energies (10 atoms, 4×4×4 k-mesh, bands at 4 k-points): 12 s on 4 vCPUs (AMD EPYC).", "Our DFT code, r²SCAN DFPT Γ-point phonons, permittivity and Born charges with their ground state (10 atoms, 80 k-points, 7×7×7 k-mesh for the density and further k-points of its own for the field's response): 2.3 min on 16 vCPUs (AMD EPYC).", "pydefect, finite-size charge corrections, 12 runs: 2 s each on 4 vCPUs (AMD EPYC), summing to 24 s.", "Its runs, timed or not, include those on the perfect crystal, and any on an element, but not those behind its hull of competing phases."]}}